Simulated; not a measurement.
{"formula": "P2TeS6", "space_group": "R3", "property": "point defect", "of": {"defect": "P vacancy", "site": ["P", "3a", 0, 0, 0]}, "method": {"name": "r²SCAN+rVV10 supercell at one k-point, searched from several starting structures in PBEsol, corrected for its size, and set against HSE06's band edges", "program": "VASP 6.6.1, with our DFT code for the band edges and the permittivity, and pydefect 0.10.1 for the correction"}, "notes": ["Charges from +3 to −3 were calculated, in a supercell of 54 atoms whose images lie 11.4 Å apart. There, at one mean-value k-point, away from Γ, VASP relaxed 48 defect structures with PBEsol, and then, with r²SCAN+rVV10, the best at each charge that the defect held. A relaxation stops, often at its first step in the second functional, once it is predicted to gain under 4 meV more in the first or 8 meV in the second, and that gain is counted. One that runs out of steps may have up to 50 meV left. The size correction (after Kumagai and Oba) uses a static permittivity of 6 to 32 by axis. Of two sites it is on the one that is lowest at a charge of −3, by 0.00 eV in PBEsol. Its other charges were started only there, and on another site its levels may differ.", "At the higher charges, the vacancy's holes can bond the anions around it in many ways. So further starting structures brought those anions together, or moved one towards the empty site. The most promising new structures, if any, were also relaxed in r²SCAN+rVV10, and count where it finds them clearly lower. A still lower one isn't ruled out.", "Only the nearest neighbours are listed, so longer bonds may be left out.", "The remaining notes are on the crystal's structure and ground state.", "The gap in r²SCAN+rVV10 is typically 20 to 30% too narrow, by our tests.", "With spin–orbit coupling a gap in r²SCAN+rVV10 is usually too narrow, so it needn't be nearer the real one than the gap without."], "caution": "Some of these results are doubtful; see the notes after them.", "structure": {"cell": {"a": 6.141, "c": 19.541}, "sites": [["P", "3a", 0, 0, 0], ["P", "3a", 0, 0, 0.1136], ["Te", "3a", 0, 0, 0.3896], ["S", "9b", 0, 0.6828, 0.1427], ["S", "9b", -0.0084, 0.3126, 0.9712]], "relaxed_in": "r²SCAN+rVV10", "starting_structure": "a guess, made by putting other elements into another crystal's structure, and relaxing or resizing it with learned potentials"}, "values": {"host_band_gap_eV": 1.99, "stable_charges": null, "transition_levels": [{"charges": "-2/-3", "above_valence_band_eV": null, "below_conduction_band_eV": null}], "formation_energy_with_fermi_level_at_valence_band_top_eV": {"+3": 0.23, "+1": 0.24, "-2": null, "-3": 4.07}, "formation_energy_with_fermi_level_in_mid_gap_eV": 1.08, "growth_for_these_energies": {"favours_the_defect": "most", "chemical_potentials_from_elements_at_0_K_eV": {"P": -0.63}, "in_equilibrium_with": ["elemental Te", "solid P₂S₇ from the Materials Project"]}, "opposite_growth": {"chemical_potentials_from_elements_at_0_K_eV": {"P": -0.59}, "in_equilibrium_with": ["elemental Te", "solid P₄S₁₀ from the Materials Project"], "adds_to_formation_energy_eV": 0.03}}, "ground_state": {"method": "r²SCAN+rVV10", "program": "our DFT code", "energy_above_hull_meV_per_atom": 0, "magnetic_order": "none"}, "notes_on_the_results": {"notes": ["Aligned by the mean electrostatic potential, HSE06's valence-band top lies 0.21 eV below r²SCAN+rVV10's, and its conduction-band bottom 0.17 eV above r²SCAN+rVV10's, whose gap is 1.62 eV with the supercell's settings. These values leave out spin–orbit coupling, which narrows the ground state's gap by 0.17 eV. Unless it is said below, a deep level stays put while those edges move, so its depth changes by that edge's shift.", "The level (−2/−3) isn't settled: at a charge of −2, the search for a trapped hole found only one that has at most a quarter of its orbital on any one atom, and whose depth this method can't give. Whatever that state's energy, the charges −1 and −3 cross 0.94 eV above the valence-band top and 1.05 eV below the conduction-band bottom.", "At a charge of −3, one P atom nearby moves 1.1 Å, to lie between two empty sites, and then has 6 S at 2.24 Å. At a charge of +1, one S atom nearby moves 1.9 Å, and then has 2 S at 2.01 to 2.06 Å, while one other S atom moves 1.2 Å towards the site, and 4 atoms have between them formed 2 S–S bonds of 2.01 to 2.06 Å and 1 P–S bond of 2.16 Å. At a charge of +3, one S atom nearby moves 1.6 Å towards the site, and then has 1 S at 2.01 Å and 1 P at 2.23 Å, while 2 other S atoms move 1.1 to 1.4 Å, and 5 atoms have between them formed 3 S–S bonds of 2.01 to 2.11 Å and 1 P–S bond of 2.23 Å.", "At a charge of −1 it or the atoms near it can rearrange, but the best such structure that was found misses being stable by 0.04 eV where it comes nearest: one S atom nearby moves 1.7 Å, into the empty site, and then has 1 S at 2.03 Å and 1 P at 2.13 Å.", "The following capture's numbers are only for information, and aren't settled, since the energy of one of its two charges isn't. At a charge of 0 the defect can capture a hole from the valence-band top, which frees 1.02 eV. The atoms then move, by 5.1 amu^½ Å in mass-weighted distance, and give 0.72 eV to phonons, so the emission peaks at 0.29 eV. Of that relaxation, 0.13 eV is the correction for the cell's size, mostly for the ions' polarisation beyond it. The motion and its forces are only those within the cell. By the forces that set off that motion, the phonons' mean energy is 21 meV, and so the Huang–Rhys factor is 34. That makes the band 0.29 eV wide at half its height in the cold, and 0.47 eV at 300 K. The two states' parabolas cross 0.03 eV up, which is the classical barrier to capture without light. Any error in HSE06's gap passes into these energies. This capture is at the level (+1/0), 1.02 eV above the valence-band top and 0.98 eV below the conduction-band bottom. That isn't among the levels above, since the state at a charge of 0 misses being stable by 0.06 eV where it comes nearest. In that state, with one unpaired electron and 76% of the atoms' spin on one Te and one S, one S atom nearby moves 1.9 Å, into the empty site, and then has 2 S at 2.00 to 2.07 Å, while one other S atom moves 1.1 Å towards the site, and 4 atoms have between them formed 2 S–S bonds of 2.00 to 2.07 Å and 1 P–S bond of 2.17 Å.", "These further numbers aren't settled. A state at a charge of −2 isn't counted, since a carrier might trap itself more deeply. If it is counted, then by r²SCAN+rVV10's own states, at +3, +2, +1, 0, −1, −2 and −3, the metastable (−2/−3) lies 0.18 eV above the valence-band top, and (+1/−3) lies 0.96 eV above the valence-band top. At a charge of −2 the search for a trapped hole found one that is bound by 0.28 eV, but only 17% of it lies on its leading atom. The distortion that traps the hole costs 0.68 eV, so that its light would peak at 1.03 eV.", "Whether a charge more positive than −2 is stable isn't known, since that turns on an energy that this method can't give.", "These numbers aren't settled, and are only for information. The charges that came out stable are +3, +1 and −3. With the Fermi level at the valence-band top, the formation energy came out at 0.31 eV at a charge of +2, 1.25 eV at 0, 2.19 eV at −1 and 3.82 eV or less at −2. A bound isn't a run's energy, but that of the next charge with a weakly bound carrier added. Counted from the valence-band top, the runs put the level (+3/+1) at 0.00 eV and the level (+1/−3) at 0.96 eV.", "With the Fermi level less than 0.64 eV below the conduction-band bottom its energy is below zero, so it would form until it had pushed the Fermi level back."], "on_the_method": {"known_error": "This sort of defect wasn't checked systematically, but donors' levels deeper than 0.1 eV were 0.4 eV from measured ones on average, and anion vacancies' 0.6 eV; formation energies were 0.5 eV off for Schottky and Frenkel pairs, nearly all in halides, and a like calculation of neutral oxygen vacancies was 0.8 eV off."}}, "run_times": {"this_property": ["Our DFT code, r²SCAN single point, 2 runs (9 atoms): 8 s (4×4×4 k-mesh) and 14 s (200 k-points) on 4 vCPUs (AMD EPYC).", "Our DFT code, r²SCAN single point with band energies, 3 runs (9 atoms, 4×4×4 k-mesh): from 30 s (bands at 30 k-points) to 37 s (bands at 49 k-points) on 4 vCPUs (Intel Xeon), summing to 1.7 min.", "Our DFT code, HSE06 single point with band energies (9 atoms, 4×4×4 k-mesh, bands at 3 k-points): 92 s on 16 vCPUs (AMD EPYC).", "Our DFT code, r²SCAN single point with band energies (9 atoms, 98 k-points, bands at 4 k-points): 6 s on 4 vCPUs (AMD EPYC).", "Our DFT code, r²SCAN DFPT Γ-point phonons, permittivity and Born charges with their ground state (9 atoms, 81 k-points, further k-points of its own for the field's response): 22 s on 16 vCPUs (AMD EPYC).", "pydefect, finite-size charge corrections, 62 runs: 2 to 4 s each on 4 vCPUs, summing to 2.2 min.", "Its runs, timed or not, include those on the perfect crystal, and any on an element, but not those behind its hull of competing phases."]}}